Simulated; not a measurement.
{"series": "A free film of HfO2 with faces that come from the fluorite cube's {100}, 3 layers of cations thick, at its crystal's own lattice, bare", "what_changes": "the phase and its face", "about": "These values are gathered from the members' own records, and the series may have further members that aren't given here. A pair of members is compared in the methods that have both. The methods disagree on it if two put it in opposite orders, each by more than any stated margin, and it's otherwise too close to tell if one is within that margin. Signs are counted likewise. A percentage is null where the mean size is within the margin. Agreement between methods doesn't show that they're right.", "quantities": [{"quantity": "the mean surface energy of its two faces, in J/m²", "methods_and_checks": ["Single points, in VASP unless another code is named, on r²SCAN+rVV10 structures that the learned potential PET-MAD searched, at 0 K with static nuclei. One-shot HSE06 is HSE06's energy and levels on r²SCAN+rVV10's orbitals, without self-consistency. r²SCAN+rVV10's bare surface energies, as means over Wulff shapes, against 17 measured on oxides, nearly all by calorimetry on powders: 28% off on average (our mark is 25%), and 7 are too large in size; the changes between them are 79% off (mark 50%), and 37 of 49 go the right way. This missed our marks. The measurements disagree too: monoclinic ZrO2 has 3.45 J/m² by its heat of solution (Radha et al., 2009), and 1.93 by that of adsorbing water (Drazin and Castro, 2015). r²SCAN+rVV10's shifts of the outer atoms, against 18 from diffraction on TiO2, Al2O3, MgO and ZnO: 64% off on average (our mark is 40%), and 12 are too large in size; 16 of 18 have the right sign. This missed our marks. A search with twice the effort, from another seed, found a lower form, by over 0.02 J/m², in 0 of 40 bare films that keep their phase. The largest gain was 0.00 J/m², or 0% of their mean surface energy. The records give the forms so found, but a film with no such start may have missed as much."], "members": [{"member": "antipolar orthorhombic (Pbca), (100)", "note": "A film that we count as having left this phase is 0.81 J/m² lower in r²SCAN+rVV10. Any faces with which it leaves its phase are passed over, so its faces needn't be those that it has at other thicknesses. Its cut leaves two unlike faces.", "r²SCAN+rVV10": 2.693, "r²SCAN": 2.426, "PBEsol": 2.261, "LDA": 2.51, "one-shot HSE06": 2.255, "HSE06": 2.245}, {"member": "monoclinic (P2₁/c), (001)", "note": "A film that we count as having left this phase is 0.32 J/m² lower in r²SCAN+rVV10. Any faces with which it leaves its phase are passed over, so its faces needn't be those that it has at other thicknesses.", "r²SCAN+rVV10": 2.239, "r²SCAN": 1.989, "PBEsol": 1.887, "LDA": 2.16, "one-shot HSE06": 1.836, "HSE06": 1.831}, {"member": "monoclinic (P2₁/c), (010)", "note": "A film that we count as having left this phase is 0.44 J/m² lower in r²SCAN+rVV10. Any faces with which it leaves its phase are passed over, so its faces needn't be those that it has at other thicknesses.", "r²SCAN+rVV10": 2.53, "r²SCAN": 2.285, "PBEsol": 2.164, "LDA": 2.451, "one-shot HSE06": 2.146, "HSE06": 2.141}, {"member": "monoclinic (P2₁/c), (100)", "note": "A film that we count as having left this phase is 0.64 J/m² lower in r²SCAN+rVV10. Any faces with which it leaves its phase are passed over, so its faces needn't be those that it has at other thicknesses. Its cut leaves two unlike faces.", "r²SCAN+rVV10": 2.549, "r²SCAN": 2.315, "PBEsol": 2.185, "LDA": 2.419, "one-shot HSE06": 2.17, "HSE06": 2.165}, {"member": "polar orthorhombic (Pca2₁), (001)", "note": "A film that we count as having left this phase is 0.84 J/m² lower in r²SCAN+rVV10. Its faces have over 11 μC/cm² of uncancelled charge. Any faces with which it leaves its phase are passed over, so its faces needn't be those that it has at other thicknesses."}, {"member": "polar orthorhombic (Pca2₁), (010)", "note": "A film that we count as having left this phase is 0.81 J/m² lower in r²SCAN+rVV10. Any faces with which it leaves its phase are passed over, so its faces needn't be those that it has at other thicknesses. Its cut leaves two unlike faces.", "r²SCAN+rVV10": 2.65, "r²SCAN": 2.389, "PBEsol": 2.225, "LDA": 2.471, "one-shot HSE06": 2.223, "HSE06": 2.214}, {"member": "polar orthorhombic (Pca2₁), (100)", "note": "A film that we count as having left this phase is 0.88 J/m² lower in r²SCAN+rVV10. Any faces with which it leaves its phase are passed over, so its faces needn't be those that it has at other thicknesses. The lowest form with which it passes our marks differs from those of the like films of Hf0.5Zr0.5O2 and ZrO2.", "r²SCAN+rVV10": 2.739, "r²SCAN": 2.485, "PBEsol": 2.329, "LDA": 2.568, "one-shot HSE06": 2.328, "HSE06": 2.32}, {"member": "tetragonal (P4₂/nmc), (001)", "note": "It keeps its phase only while its symmetry is held.", "r²SCAN+rVV10": 1.717, "r²SCAN": 1.442, "PBEsol": 1.397, "LDA": 1.692, "one-shot HSE06": 1.291, "HSE06": 1.288}, {"member": "tetragonal (P4₂/nmc), (110)", "note": "It has left its phase, as it was cut."}], "agreement": {"margin": 0.02, "all methods": {"on_each_member's_sign": {"agree": 7, "disagree": 0}, "on_each_pair's_order": {"agree": 19, "disagree": 1, "too_close_to_tell": 1}}, "r²SCAN against r²SCAN+rVV10": {"on_each_member's_sign": {"agree": 7, "disagree": 0}, "on_each_pair's_order": {"agree": 20, "disagree": 0, "too_close_to_tell": 1}, "mean_difference": -0.255, "mean_absolute_difference_as_percent_of_the_mean_size": 10.4, "mean_absolute_difference_in_changes_between_members_as_percent_of_their_mean_size": 4.3}, "PBEsol against r²SCAN+rVV10": {"on_each_member's_sign": {"agree": 7, "disagree": 0}, "on_each_pair's_order": {"agree": 20, "disagree": 0, "too_close_to_tell": 1}, "mean_difference": -0.381, "mean_absolute_difference_as_percent_of_the_mean_size": 15.6, "mean_absolute_difference_in_changes_between_members_as_percent_of_their_mean_size": 12.9}, "LDA against r²SCAN+rVV10": {"on_each_member's_sign": {"agree": 7, "disagree": 0}, "on_each_pair's_order": {"agree": 19, "disagree": 0, "too_close_to_tell": 2}, "mean_difference": -0.121, "mean_absolute_difference_as_percent_of_the_mean_size": 4.9, "mean_absolute_difference_in_changes_between_members_as_percent_of_their_mean_size": 18.7}, "one-shot HSE06 against r²SCAN+rVV10": {"on_each_member's_sign": {"agree": 7, "disagree": 0}, "on_each_pair's_order": {"agree": 20, "disagree": 0, "too_close_to_tell": 1}, "mean_difference": -0.41, "mean_absolute_difference_as_percent_of_the_mean_size": 16.8, "mean_absolute_difference_in_changes_between_members_as_percent_of_their_mean_size": 7.0}, "HSE06 against r²SCAN+rVV10": {"on_each_member's_sign": {"agree": 7, "disagree": 0}, "on_each_pair's_order": {"agree": 20, "disagree": 0, "too_close_to_tell": 1}, "mean_difference": -0.416, "mean_absolute_difference_as_percent_of_the_mean_size": 17.0, "mean_absolute_difference_in_changes_between_members_as_percent_of_their_mean_size": 7.5}}}, {"quantity": "the film's energy over the compound's usual crystal, in meV per cation", "methods_and_checks": ["Single points, in VASP unless another code is named, on r²SCAN+rVV10 structures that the learned potential PET-MAD searched, at 0 K with static nuclei. One-shot HSE06 is HSE06's energy and levels on r²SCAN+rVV10's orbitals, without self-consistency. r²SCAN+rVV10's bare surface energies, as means over Wulff shapes, against 17 measured on oxides, nearly all by calorimetry on powders: 28% off on average (our mark is 25%), and 7 are too large in size; the changes between them are 79% off (mark 50%), and 37 of 49 go the right way. This missed our marks. The measurements disagree too: monoclinic ZrO2 has 3.45 J/m² by its heat of solution (Radha et al., 2009), and 1.93 by that of adsorbing water (Drazin and Castro, 2015). r²SCAN+rVV10's shifts of the outer atoms, against 18 from diffraction on TiO2, Al2O3, MgO and ZnO: 64% off on average (our mark is 40%), and 12 are too large in size; 16 of 18 have the right sign. This missed our marks. A search with twice the effort, from another seed, found a lower form, by over 0.02 J/m², in 0 of 40 bare films that keep their phase. The largest gain was 0.00 J/m², or 0% of their mean surface energy. The records give the forms so found, but a film with no such start may have missed as much."], "members": [{"member": "antipolar orthorhombic (Pbca), (100)", "note": "A film that we count as having left this phase is 0.81 J/m² lower in r²SCAN+rVV10. Any faces with which it leaves its phase are passed over, so its faces needn't be those that it has at other thicknesses. Its cut leaves two unlike faces.", "r²SCAN+rVV10": 1497.0, "r²SCAN": 1371.4, "PBEsol": 1279.3, "LDA": 1402.0, "one-shot HSE06": 1290.3, "HSE06": 1285.9}, {"member": "monoclinic (P2₁/c), (001)", "note": "A film that we count as having left this phase is 0.32 J/m² lower in r²SCAN+rVV10. Any faces with which it leaves its phase are passed over, so its faces needn't be those that it has at other thicknesses.", "r²SCAN+rVV10": 1228.0, "r²SCAN": 1090.8, "PBEsol": 1035.2, "LDA": 1184.9, "one-shot HSE06": 1007.1, "HSE06": 1004.4}, {"member": "monoclinic (P2₁/c), (010)", "note": "A film that we count as having left this phase is 0.44 J/m² lower in r²SCAN+rVV10. Any faces with which it leaves its phase are passed over, so its faces needn't be those that it has at other thicknesses.", "r²SCAN+rVV10": 1386.8, "r²SCAN": 1252.5, "PBEsol": 1186.1, "LDA": 1343.7, "one-shot HSE06": 1176.5, "HSE06": 1173.7}, {"member": "monoclinic (P2₁/c), (100)", "note": "A film that we count as having left this phase is 0.64 J/m² lower in r²SCAN+rVV10. Any faces with which it leaves its phase are passed over, so its faces needn't be those that it has at other thicknesses. Its cut leaves two unlike faces.", "r²SCAN+rVV10": 1442.7, "r²SCAN": 1310.1, "PBEsol": 1236.9, "LDA": 1369.4, "one-shot HSE06": 1228.4, "HSE06": 1225.2}, {"member": "polar orthorhombic (Pca2₁), (001)", "note": "A film that we count as having left this phase is 0.84 J/m² lower in r²SCAN+rVV10. Its faces have over 11 μC/cm² of uncancelled charge. Any faces with which it leaves its phase are passed over, so its faces needn't be those that it has at other thicknesses.", "r²SCAN+rVV10": 1513.2, "r²SCAN": 1390.4, "PBEsol": 1316.9, "LDA": 1439.0, "one-shot HSE06": 1312.6, "HSE06": 1309.5}, {"member": "polar orthorhombic (Pca2₁), (010)", "note": "A film that we count as having left this phase is 0.81 J/m² lower in r²SCAN+rVV10. Any faces with which it leaves its phase are passed over, so its faces needn't be those that it has at other thicknesses. Its cut leaves two unlike faces.", "r²SCAN+rVV10": 1496.1, "r²SCAN": 1370.2, "PBEsol": 1278.3, "LDA": 1401.7, "one-shot HSE06": 1289.0, "HSE06": 1284.7}, {"member": "polar orthorhombic (Pca2₁), (100)", "note": "A film that we count as having left this phase is 0.88 J/m² lower in r²SCAN+rVV10. Any faces with which it leaves its phase are passed over, so its faces needn't be those that it has at other thicknesses. The lowest form with which it passes our marks differs from those of the like films of Hf0.5Zr0.5O2 and ZrO2.", "r²SCAN+rVV10": 1484.3, "r²SCAN": 1367.9, "PBEsol": 1284.4, "LDA": 1398.2, "one-shot HSE06": 1295.4, "HSE06": 1291.7}, {"member": "tetragonal (P4₂/nmc), (001)", "note": "It keeps its phase only while its symmetry is held.", "r²SCAN+rVV10": 1036.0, "r²SCAN": 910.4, "PBEsol": 873.9, "LDA": 1009.4, "one-shot HSE06": 838.5, "HSE06": 835.9}, {"member": "tetragonal (P4₂/nmc), (110)", "note": "It has left its phase, as it was cut.", "r²SCAN+rVV10": 1044.5, "r²SCAN": 903.3, "PBEsol": 867.9, "LDA": 1020.0, "one-shot HSE06": 807.2, "HSE06": 804.1}], "agreement": {"margin": 3.0, "all methods": {"on_each_member's_sign": {"agree": 9, "disagree": 0}, "on_each_pair's_order": {"agree": 32, "disagree": 3, "too_close_to_tell": 1}}, "r²SCAN against r²SCAN+rVV10": {"on_each_member's_sign": {"agree": 9, "disagree": 0}, "on_each_pair's_order": {"agree": 33, "disagree": 1, "too_close_to_tell": 2}, "mean_difference": -129.0, "mean_absolute_difference_as_percent_of_the_mean_size": 9.6, "mean_absolute_difference_in_changes_between_members_as_percent_of_their_mean_size": 4.3}, "PBEsol against r²SCAN+rVV10": {"on_each_member's_sign": {"agree": 9, "disagree": 0}, "on_each_pair's_order": {"agree": 32, "disagree": 3, "too_close_to_tell": 1}, "mean_difference": -197.0, "mean_absolute_difference_as_percent_of_the_mean_size": 14.6, "mean_absolute_difference_in_changes_between_members_as_percent_of_their_mean_size": 9.7}, "LDA against r²SCAN+rVV10": {"on_each_member's_sign": {"agree": 9, "disagree": 0}, "on_each_pair's_order": {"agree": 35, "disagree": 0, "too_close_to_tell": 1}, "mean_difference": -62.3, "mean_absolute_difference_as_percent_of_the_mean_size": 4.6, "mean_absolute_difference_in_changes_between_members_as_percent_of_their_mean_size": 15.4}, "one-shot HSE06 against r²SCAN+rVV10": {"on_each_member's_sign": {"agree": 9, "disagree": 0}, "on_each_pair's_order": {"agree": 32, "disagree": 3, "too_close_to_tell": 1}, "mean_difference": -209.0, "mean_absolute_difference_as_percent_of_the_mean_size": 15.5, "mean_absolute_difference_in_changes_between_members_as_percent_of_their_mean_size": 7.6}, "HSE06 against r²SCAN+rVV10": {"on_each_member's_sign": {"agree": 9, "disagree": 0}, "on_each_pair's_order": {"agree": 32, "disagree": 3, "too_close_to_tell": 1}, "mean_difference": -213.0, "mean_absolute_difference_as_percent_of_the_mean_size": 15.8, "mean_absolute_difference_in_changes_between_members_as_percent_of_their_mean_size": 7.5}}}, {"quantity": "the film's gap, in eV", "methods_and_checks": ["Single points, in VASP unless another code is named, on r²SCAN+rVV10 structures that the learned potential PET-MAD searched, at 0 K with static nuclei. One-shot HSE06 is HSE06's energy and levels on r²SCAN+rVV10's orbitals, without self-consistency. The crystals' ionisation energies in HSE06, one-shot or self-consistent, against 9 from photoemission on oxides and GaN: 7% off on average (our mark is 10%), and 3 are too large in size; the changes between them are 71% off (mark 50%), and 24 of 27 go the right way. This missed our marks. A search with twice the effort, from another seed, found a lower form, by over 0.02 J/m², in 0 of 40 bare films that keep their phase. The largest gain was 0.00 J/m², or 0% of their mean surface energy. The records give the forms so found, but a film with no such start may have missed as much. One-shot gaps are wider than self-consistent ones by 10% in TiO2, 32% in CeO2, and within 5% of them in our other compounds that had both."], "members": [{"member": "antipolar orthorhombic (Pbca), (100)", "note": "A film that we count as having left this phase is 0.81 J/m² lower in r²SCAN+rVV10. Any faces with which it leaves its phase are passed over, so its faces needn't be those that it has at other thicknesses. Its cut leaves two unlike faces.", "r²SCAN+rVV10": 3.83, "one-shot HSE06": 4.91, "HSE06": 4.81}, {"member": "monoclinic (P2₁/c), (001)", "note": "A film that we count as having left this phase is 0.32 J/m² lower in r²SCAN+rVV10. Any faces with which it leaves its phase are passed over, so its faces needn't be those that it has at other thicknesses.", "r²SCAN+rVV10": 4.1, "one-shot HSE06": 5.24, "HSE06": 5.09}, {"member": "monoclinic (P2₁/c), (010)", "note": "A film that we count as having left this phase is 0.44 J/m² lower in r²SCAN+rVV10. Any faces with which it leaves its phase are passed over, so its faces needn't be those that it has at other thicknesses.", "r²SCAN+rVV10": 3.92, "one-shot HSE06": 5.07, "HSE06": 4.95}, {"member": "monoclinic (P2₁/c), (100)", "note": "A film that we count as having left this phase is 0.64 J/m² lower in r²SCAN+rVV10. Any faces with which it leaves its phase are passed over, so its faces needn't be those that it has at other thicknesses. Its cut leaves two unlike faces.", "r²SCAN+rVV10": 3.12, "one-shot HSE06": 4.18, "HSE06": 4.07}, {"member": "polar orthorhombic (Pca2₁), (001)", "note": "A film that we count as having left this phase is 0.84 J/m² lower in r²SCAN+rVV10. Its faces have over 11 μC/cm² of uncancelled charge. Any faces with which it leaves its phase are passed over, so its faces needn't be those that it has at other thicknesses.", "r²SCAN+rVV10": 2.2, "one-shot HSE06": 3.24, "HSE06": 3.02}, {"member": "polar orthorhombic (Pca2₁), (010)", "note": "A film that we count as having left this phase is 0.81 J/m² lower in r²SCAN+rVV10. Any faces with which it leaves its phase are passed over, so its faces needn't be those that it has at other thicknesses. Its cut leaves two unlike faces.", "r²SCAN+rVV10": 3.83, "one-shot HSE06": 4.92, "HSE06": 4.82}, {"member": "polar orthorhombic (Pca2₁), (100)", "note": "A film that we count as having left this phase is 0.88 J/m² lower in r²SCAN+rVV10. Any faces with which it leaves its phase are passed over, so its faces needn't be those that it has at other thicknesses. The lowest form with which it passes our marks differs from those of the like films of Hf0.5Zr0.5O2 and ZrO2.", "r²SCAN+rVV10": 3.65, "one-shot HSE06": 4.76, "HSE06": 4.65}, {"member": "tetragonal (P4₂/nmc), (001)", "note": "It keeps its phase only while its symmetry is held.", "r²SCAN+rVV10": 4.3, "one-shot HSE06": 5.57, "HSE06": 5.45}, {"member": "tetragonal (P4₂/nmc), (110)", "note": "It has left its phase, as it was cut.", "r²SCAN+rVV10": 4.59, "one-shot HSE06": 5.85, "HSE06": 5.73}], "agreement": {"margin": 0.05, "all methods": {"on_each_member's_sign": {"agree": 9, "disagree": 0}, "on_each_pair's_order": {"agree": 35, "disagree": 0, "too_close_to_tell": 1}}, "one-shot HSE06 against r²SCAN+rVV10": {"on_each_member's_sign": {"agree": 9, "disagree": 0}, "on_each_pair's_order": {"agree": 35, "disagree": 0, "too_close_to_tell": 1}, "mean_difference": 1.13, "mean_absolute_difference_as_percent_of_the_mean_size": 30.4, "mean_absolute_difference_in_changes_between_members_as_percent_of_their_mean_size": 12.1}, "HSE06 against r²SCAN+rVV10": {"on_each_member's_sign": {"agree": 9, "disagree": 0}, "on_each_pair's_order": {"agree": 35, "disagree": 0, "too_close_to_tell": 1}, "mean_difference": 1.01, "mean_absolute_difference_as_percent_of_the_mean_size": 27.0, "mean_absolute_difference_in_changes_between_members_as_percent_of_their_mean_size": 14.2}}}, {"quantity": "the crystal's ionisation energy through the film's faces, as their mean, in eV", "methods_and_checks": ["Single points, in VASP unless another code is named, on r²SCAN+rVV10 structures that the learned potential PET-MAD searched, at 0 K with static nuclei. One-shot HSE06 is HSE06's energy and levels on r²SCAN+rVV10's orbitals, without self-consistency. The crystals' ionisation energies in HSE06, one-shot or self-consistent, against 9 from photoemission on oxides and GaN: 7% off on average (our mark is 10%), and 3 are too large in size; the changes between them are 71% off (mark 50%), and 24 of 27 go the right way. This missed our marks. A search with twice the effort, from another seed, found a lower form, by over 0.02 J/m², in 0 of 40 bare films that keep their phase. The largest gain was 0.00 J/m², or 0% of their mean surface energy. The records give the forms so found, but a film with no such start may have missed as much. One-shot gaps are wider than self-consistent ones by 10% in TiO2, 32% in CeO2, and within 5% of them in our other compounds that had both."], "members": [{"member": "antipolar orthorhombic (Pbca), (100)", "note": "A film that we count as having left this phase is 0.81 J/m² lower in r²SCAN+rVV10. Any faces with which it leaves its phase are passed over, so its faces needn't be those that it has at other thicknesses. Its cut leaves two unlike faces.", "r²SCAN+rVV10": 7.97, "one-shot HSE06": 8.73, "HSE06": 8.72}, {"member": "monoclinic (P2₁/c), (001)", "note": "A film that we count as having left this phase is 0.32 J/m² lower in r²SCAN+rVV10. Any faces with which it leaves its phase are passed over, so its faces needn't be those that it has at other thicknesses.", "r²SCAN+rVV10": 7.74, "one-shot HSE06": 8.48, "HSE06": 8.46}, {"member": "monoclinic (P2₁/c), (010)", "note": "A film that we count as having left this phase is 0.44 J/m² lower in r²SCAN+rVV10. Any faces with which it leaves its phase are passed over, so its faces needn't be those that it has at other thicknesses.", "r²SCAN+rVV10": 8.17, "one-shot HSE06": 8.91, "HSE06": 8.9}, {"member": "monoclinic (P2₁/c), (100)", "note": "A film that we count as having left this phase is 0.64 J/m² lower in r²SCAN+rVV10. Any faces with which it leaves its phase are passed over, so its faces needn't be those that it has at other thicknesses. Its cut leaves two unlike faces.", "r²SCAN+rVV10": 7.51, "one-shot HSE06": 8.25, "HSE06": 8.24}, {"member": "polar orthorhombic (Pca2₁), (001)", "note": "A film that we count as having left this phase is 0.84 J/m² lower in r²SCAN+rVV10. Its faces have over 11 μC/cm² of uncancelled charge. Any faces with which it leaves its phase are passed over, so its faces needn't be those that it has at other thicknesses."}, {"member": "polar orthorhombic (Pca2₁), (010)", "note": "A film that we count as having left this phase is 0.81 J/m² lower in r²SCAN+rVV10. Any faces with which it leaves its phase are passed over, so its faces needn't be those that it has at other thicknesses. Its cut leaves two unlike faces.", "r²SCAN+rVV10": 7.85, "one-shot HSE06": 8.6, "HSE06": 8.6}, {"member": "polar orthorhombic (Pca2₁), (100)", "note": "A film that we count as having left this phase is 0.88 J/m² lower in r²SCAN+rVV10. Any faces with which it leaves its phase are passed over, so its faces needn't be those that it has at other thicknesses. The lowest form with which it passes our marks differs from those of the like films of Hf0.5Zr0.5O2 and ZrO2.", "r²SCAN+rVV10": 7.59, "one-shot HSE06": 8.35, "HSE06": 8.34}, {"member": "tetragonal (P4₂/nmc), (001)", "note": "It keeps its phase only while its symmetry is held.", "r²SCAN+rVV10": 8.07, "one-shot HSE06": 8.79, "HSE06": 8.8}, {"member": "tetragonal (P4₂/nmc), (110)", "note": "It has left its phase, as it was cut."}], "agreement": {"margin": 0.05, "all methods": {"on_each_member's_sign": {"agree": 7, "disagree": 0}, "on_each_pair's_order": {"agree": 21, "disagree": 0}}, "one-shot HSE06 against r²SCAN+rVV10": {"on_each_member's_sign": {"agree": 7, "disagree": 0}, "on_each_pair's_order": {"agree": 21, "disagree": 0}, "mean_difference": 0.744, "mean_absolute_difference_as_percent_of_the_mean_size": 9.5, "mean_absolute_difference_in_changes_between_members_as_percent_of_their_mean_size": 5.4}, "HSE06 against r²SCAN+rVV10": {"on_each_member's_sign": {"agree": 7, "disagree": 0}, "on_each_pair's_order": {"agree": 21, "disagree": 0}, "mean_difference": 0.737, "mean_absolute_difference_as_percent_of_the_mean_size": 9.4, "mean_absolute_difference_in_changes_between_members_as_percent_of_their_mean_size": 4.7}}}, {"quantity": "the mean surface stress, in N/m", "methods_and_checks": ["Single points, in VASP unless another code is named, on r²SCAN+rVV10 structures that the learned potential PET-MAD searched, at 0 K with static nuclei. One-shot HSE06 is HSE06's energy and levels on r²SCAN+rVV10's orbitals, without self-consistency. It hasn't been checked against measurements. A search with twice the effort, from another seed, found a lower form, by over 0.02 J/m², in 0 of 40 bare films that keep their phase. The largest gain was 0.00 J/m², or 0% of their mean surface energy. The records give the forms so found, but a film with no such start may have missed as much."], "members": [{"member": "antipolar orthorhombic (Pbca), (100)", "note": "A film that we count as having left this phase is 0.81 J/m² lower in r²SCAN+rVV10. Any faces with which it leaves its phase are passed over, so its faces needn't be those that it has at other thicknesses. Its cut leaves two unlike faces.", "r²SCAN+rVV10": -0.91}, {"member": "monoclinic (P2₁/c), (001)", "note": "A film that we count as having left this phase is 0.32 J/m² lower in r²SCAN+rVV10. Any faces with which it leaves its phase are passed over, so its faces needn't be those that it has at other thicknesses.", "r²SCAN+rVV10": 2.18}, {"member": "monoclinic (P2₁/c), (010)", "note": "A film that we count as having left this phase is 0.44 J/m² lower in r²SCAN+rVV10. Any faces with which it leaves its phase are passed over, so its faces needn't be those that it has at other thicknesses.", "r²SCAN+rVV10": 3.43}, {"member": "monoclinic (P2₁/c), (100)", "note": "A film that we count as having left this phase is 0.64 J/m² lower in r²SCAN+rVV10. Any faces with which it leaves its phase are passed over, so its faces needn't be those that it has at other thicknesses. Its cut leaves two unlike faces.", "r²SCAN+rVV10": 0.26}, {"member": "polar orthorhombic (Pca2₁), (001)", "note": "A film that we count as having left this phase is 0.84 J/m² lower in r²SCAN+rVV10. Its faces have over 11 μC/cm² of uncancelled charge. Any faces with which it leaves its phase are passed over, so its faces needn't be those that it has at other thicknesses."}, {"member": "polar orthorhombic (Pca2₁), (010)", "note": "A film that we count as having left this phase is 0.81 J/m² lower in r²SCAN+rVV10. Any faces with which it leaves its phase are passed over, so its faces needn't be those that it has at other thicknesses. Its cut leaves two unlike faces.", "r²SCAN+rVV10": -0.86}, {"member": "polar orthorhombic (Pca2₁), (100)", "note": "A film that we count as having left this phase is 0.88 J/m² lower in r²SCAN+rVV10. Any faces with which it leaves its phase are passed over, so its faces needn't be those that it has at other thicknesses. The lowest form with which it passes our marks differs from those of the like films of Hf0.5Zr0.5O2 and ZrO2.", "r²SCAN+rVV10": -1.03}, {"member": "tetragonal (P4₂/nmc), (001)", "note": "It keeps its phase only while its symmetry is held.", "r²SCAN+rVV10": 2.09}, {"member": "tetragonal (P4₂/nmc), (110)", "note": "It has left its phase, as it was cut."}]}, {"quantity": "the polar shift in the film's middle, as a percentage of the crystal's", "methods_and_checks": ["Single points, in VASP unless another code is named, on r²SCAN+rVV10 structures that the learned potential PET-MAD searched, at 0 K with static nuclei. One-shot HSE06 is HSE06's energy and levels on r²SCAN+rVV10's orbitals, without self-consistency. It hasn't been checked against measurements. A search with twice the effort, from another seed, found a lower form, by over 0.02 J/m², in 0 of 40 bare films that keep their phase. The largest gain was 0.00 J/m², or 0% of their mean surface energy. The records give the forms so found, but a film with no such start may have missed as much."], "members": [{"member": "polar orthorhombic (Pca2₁), (001)", "note": "A film that we count as having left this phase is 0.84 J/m² lower in r²SCAN+rVV10. Its faces have over 11 μC/cm² of uncancelled charge. Any faces with which it leaves its phase are passed over, so its faces needn't be those that it has at other thicknesses.", "r²SCAN+rVV10": 45.0}, {"member": "polar orthorhombic (Pca2₁), (010)", "note": "A film that we count as having left this phase is 0.81 J/m² lower in r²SCAN+rVV10. Any faces with which it leaves its phase are passed over, so its faces needn't be those that it has at other thicknesses. Its cut leaves two unlike faces.", "r²SCAN+rVV10": 101.0}, {"member": "polar orthorhombic (Pca2₁), (100)", "note": "A film that we count as having left this phase is 0.88 J/m² lower in r²SCAN+rVV10. Any faces with which it leaves its phase are passed over, so its faces needn't be those that it has at other thicknesses. The lowest form with which it passes our marks differs from those of the like films of Hf0.5Zr0.5O2 and ZrO2.", "r²SCAN+rVV10": 112.0}]}]}